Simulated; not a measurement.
{"formula": "LaPt3B", "space_group": "P4mm", "property": "optical response and colour of a metal", "method": {"name": "r²SCAN", "program": "dft", "known_error": "In our tests on 21 metals, its reflectance near 633 nm missed the measured one by 4 percentage points in the median, but by 19 to 28 in copper, TiN and AuAl₂, and in an earlier test by 38 in VN."}, "notes": ["The spectrum is that of independent particles, without local fields or spin–orbit coupling. The free electrons' damping isn't calculated, but taken as 0.1 eV. The transitions between bands are smeared by 0.1 eV, and their lifetimes, which would smooth peaks and dips, are left out.", "A reflectance is a flat surface's at normal incidence, and the colour is that of its mirror reflection in daylight. They and ε are means over polarisations. The film is free-standing and has that mean ε, and the sunlight is AM1.5G. The sphere is far smaller than the wavelength, and a value for a range is a mean over photon energy. The dip is the lowest clear local minimum from 390 to 750 nm, and its place is only rough.", "r²SCAN misplaces the f levels of La, so the transitions from or to them are unreliable.", "The lowest plasmon is taken as the first energy at which ε₁ rises through zero with an ε₂ under 2, or under 5 if that zero is sharp. The strongest peak of energy loss can lie far higher. Over 8 eV ε₁ often grazes zero, so the plasmon can be many eV wide, and another zero could have counted. Its energy hasn't been tested against measurement."], "values": {"unscreened_plasma_energy_of_free_electrons_eV": 3.61, "polarisation_of_plasmon_and_onset": "none, as they are those of the mean ε", "lowest_plasmon_eV": 14.18, "interband_onset_eV": null, "reflectance_percent": {"450 nm": 54, "550 nm": 56, "633 nm": 62, "650 nm": 61}, "permittivity_at_633_nm": {"ε1": 3.3, "ε2": 35}, "dip_in_reflectance": {"wavelength_nm": 520, "reflectance_percent": 50}, "interband_ε2": {"0.5 eV": 5.3, "0.75 eV": 15, "1 eV": 29, "1.25 eV": 38, "1.5 eV": 34, "2 eV": 35, "3 eV": 15, "5 eV": 8.0}, "colour_CIELAB": {"L*": 80, "a*": 6, "b*": 4, "C*": 7}, "sunlight_absorbed_by_an_opaque_piece_percent": 43, "daylight_through_a_10_nm_film_percent": 19, "width_of_hyperbolic_range_eV": 0.0, "absorption_of_a_small_sphere_in_water_um2_per_um3": {"400 to 700 nm": 12, "700 to 1350 nm": 2.9}, "mean_interband_ε2_from_800_to_2500_nm": 26}, "structure": {"cell": {"a": 4.041, "c": 5.135}, "sites": [["La", "1a", 0, 0, 0], ["Pt", "1b", 0.5, 0.5, 0.1134], ["Pt", "2c", 0.5, 0, 0.5155], ["B", "1b", 0.5, 0.5, 0.6993]], "relaxed_in": "r²SCAN", "starting_structure": "a calculated one from the Open Quantum Materials Database"}, "ground_state": {"method": "r²SCAN", "program": "dft", "energy_above_hull_meV_per_atom": 0, "magnetic_order": "none"}, "notes_on_the_results": {"notes": ["The mean ε₁ first rises through zero at 0.53 eV, but with an ε₂ of 15 that is too damped to count as a plasmon. The lowest zero that is sharp, or has little loss, is the plasmon at 14.18 eV.", "Up to 8 eV, the mean ε₂ of the transitions between bands has a local peak of 38 at 1.2 eV. It is already over 1 at 0.3 eV, the lowest energy that is looked at, so no onset is given. A clear window, in which it stays under 1 just above the plasmon, is looked for only where the plasmon lies under 5 eV.", "At 633 nm, by axis, ε is 8.4 + 41i across c and −6.9 + 25i along c.", "The absorption of a small sphere of it in water has no strong, clear peak between 0.5 and 5 eV, but rises to 64 μm² per μm³ by 5 eV. The sphere's plasmon needs ε₁ near −3.5 and a small ε₂.", "From 6.18 eV to 7.24 eV, ε₁ is negative for one polarisation and positive for another, and that is the widest of several such stretches. But to count as hyperbolic it has to be larger in size than ε₂ in both, and no such range is 0.05 eV wide. Within that stretch it comes nearest at 6.59 eV, where ε is −1.0 + 5.7i across c and 1.0 + 5.8i along c."]}, "run_times": {"this_property": ["r²SCAN single point with independent-particle optics (5 atoms, 720 k-points, 53 empty bands, k·p interpolation between the k-points): 24 min on 4 vCPUs (AMD EPYC)."]}}